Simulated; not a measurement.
{"formula": "BaSb2Se4", "space_group": "Cmcm", "property": "Bader charges", "method": {"name": "r²SCAN+rVV10, with Bader's analysis of the density", "program": "our DFT code", "known_error": "In our tests on over 100 crystals, our DFT code's and VASP's mean charges of an element differed by 0.01 e in the median, and by about 0.3 e at most, in perchlorates, where our DFT code's match a calculation with all the electrons."}, "notes": ["Sites are numbered by element in the order of the structure's list, and are given only where an element's atoms differ by 0.05 e or more.", "A Bader charge is not an oxidation state: in a salt it's usually smaller, and in an alloy it also counts how the atoms share the space.", "Our own script averages the atoms' charges, and gives any maximum of the density on a bond between two like atoms of a non-metal or metalloid to those atoms.", "The values leave out spin–orbit coupling.", "The remaining notes are on the crystal's structure and ground state.", "The ground state's two gaps alone don't show whether spin–orbit coupling has inverted the bands.", "With spin–orbit coupling a gap in r²SCAN+rVV10 is usually too narrow, unless the bands are inverted, so it needn't be nearer the real one than the gap without."], "caution": "The crystal's structure or ground state is in some doubt; see the notes after the results.", "structure": {"cell": {"a": 4.198, "b": 13.592, "c": 14.225}, "sites": [["Ba", "4c", 0, 0.1084, 0.25], ["Sb", "8f", 0, 0.3657, 0.0673], ["Se", "4a", 0, 0, 0], ["Se", "4c", 0, 0.4334, 0.25], ["Se", "8f", 0, 0.2676, 0.6121]], "relaxed_in": "r²SCAN+rVV10", "starting_structure": "a calculated one from the Alexandria database"}, "values": {"mean_charges_e": {"Ba": 1.45, "Sb": 1.06, "Se": -0.89}, "charges_of_unlike_sites_e": {"Se1": -0.85, "Se2": -0.98, "Se3": -0.87}, "mean_basin_volumes_Å3": {"Ba": 27.4, "Sb": 22.2, "Se": 32.8}}, "ground_state": {"method": "r²SCAN+rVV10", "program": "our DFT code", "energy_above_hull_meV_per_atom": 77, "magnetic_order": "none"}, "notes_on_the_results": {"notes": ["The remaining notes are on the crystal's structure and ground state.", "The crystal lies 77 meV per atom above another structure of this formula, a measured one (COD 7222959) in space group P2_1/c.", "In r²SCAN+rVV10, a gap as narrow as this crystal's is often half the real one, or less."]}, "run_times": {"this_property": ["Our DFT code, r²SCAN+rVV10 single point with Bader charges (14 atoms, 96 k-points): 43 s on 4 vCPUs (AMD EPYC)."]}}